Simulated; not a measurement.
{"formula": "BaNi2Al9", "space_group": "P6/mmm", "property": "pair of antisites", "of": {"defect": "Al and Ni on each other's sites", "charge": 0}, "method": {"name": "r²SCAN supercell, relaxed in a fixed cell", "program": "dft", "known_error": "It wasn't checked against measurement; in our tests larger cells changed it by up to 0.52 eV, and may change it by more where the two atoms aren't neighbours or leave their sites."}, "notes": ["Two nearby atoms of unlike elements, from among Al, Ba and Ni, were exchanged in a supercell of 72 atoms that repeats every 11.2 Å, and all atoms were relaxed in the fixed cell.", "An element's sites are numbered in the order in which the structure lists them."], "values": {"energy_to_exchange_two_nearby_atoms_eV": 2.57}, "structure": {"cell": {"a": 7.907, "c": 3.954}, "sites": [["Ba", "1a", 0, 0, 0], ["Ni", "2c", "1/3", "2/3", 0], ["Al", "3f", 0.5, 0, 0], ["Al", "6m", 0.2145, 0.429, 0.5]], "relaxed_in": "r²SCAN", "starting_structure": "a calculated one from the Materials Project"}, "ground_state": {"method": "r²SCAN", "program": "dft", "energy_above_hull_meV_per_atom": 0, "magnetic_order": "none"}, "notes_on_the_results": {"notes": ["The cheapest pair that stays exchanged is Al1–Ni (2.28 Å), whose exchange takes 2.57 eV.", "The mean distance to the atoms that were nearest to each site goes from 2.28 to 2.29 Å with Ni on Al1's site (1 Al and 1 Ni, which end at 2.21 to 2.37 Å) and from 2.28 to 2.35 Å with Al on Ni's site (1 Ni and 2 Al, which end at 2.21 to 2.42 Å).", "A learned potential (PET-OMat) gave DFT its first guesses, and found no other low minimum by pushing the atoms around this pair, leaving aside any in which it goes back. Also relaxed: Al2–Ni (2.56 Å), 0.20 eV higher; Al2–Ba (5.90 Å) from a pushed guess, 1.60 eV higher; Al1–Ba (5.59 Å), 2.47 eV higher; Al1–Ba (3.95 Å), 4.34 eV higher. Part of that comparison is only on the relaxation's coarser k-points. Al2–Ba (3.54 Å) doesn't count, since on relaxing one of the two atoms goes back to its own site. Further pairs were relaxed only with that potential, which puts another Al2–Ba (5.90 Å) higher, though it can misrank them, but can't rule out Ba–Ni (4.57 Å)."]}, "run_times": {"this_property": ["The learned potential PET-OMat, relaxations of a supercell with an antisite pair, 2 runs (72 atoms): 60 s (3 defect positions) and 73 s (5 defect positions) on 16 vCPUs (Intel Xeon).", "r²SCAN relaxation in a fixed cell, 8 runs (72 atoms, 3×3×3 k-mesh): from 43 s (4 steps) to 3.1 min (16 steps) on 16 vCPUs (AMD EPYC), summing to 11 min.", "r²SCAN single point, 15 runs: from 52 s (12 atoms, 1,050 k-points) to 5.3 min (72 atoms, 175 k-points) on 16 vCPUs (AMD EPYC), summing to 33 min.", "r²SCAN single point (12 atoms, 162 k-points): 11 s on 4 vCPUs (AMD EPYC).", "Together these used 12 vCPU-hours.", "Its runs, timed or not, include those on the perfect crystal."]}}